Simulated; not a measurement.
{"formula": "Hf2MnGa", "space_group": "P4/mmm", "property": "magnetic ground state among collinear orders", "method": {"name": "r²SCAN", "program": "dft", "known_error": "On metals of V to Ni other than oxides and halides in our tests, it told rightly whether a magnet has a net moment or is an antiferromagnet in 82 of 96, made strong magnets' net moments 14% too large on average, and gave moments to 13 of 22 that have no magnetic order. Its competing phases and elements may have used any of our builds. Put on one zero, their energies agreed within 0.13 meV per atom in nine of ten, but about one magnetic run in fifty ended in another state."}, "notes": ["The values leave out spin–orbit coupling."], "values": {"magnetic_order": "none", "kind_of_order_is_decided_in_this_method": true, "net_moment_μB_per_formula_unit": 0.0}, "structure": {"cell": {"a": 3.238, "c": 6.408}, "sites": [["Hf", "2g", 0, 0, 0.2343], ["Mn", "1c", 0.5, 0.5, 0], ["Ga", "1d", 0.5, 0.5, 0.5]], "relaxed_in": "r²SCAN", "starting_structure": "a calculated one from the Alexandria database"}, "ground_state": {"method": "r²SCAN", "program": "dft", "energy_above_hull_meV_per_atom": 115}, "notes_on_the_results": {"notes": ["This is the lowest state found from 11 collinear starts. With the two compared states relaxed and with the full k-points, this state lies 130 meV per Mn below parallel spins."]}}